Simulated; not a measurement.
{"formula": "LiCo2Cl6", "space_group": "C2/c", "property": "Bader charges", "method": {"name": "r²SCAN+U+rVV10 (U = 2.3 eV on Co), with Bader's analysis of the density", "program": "our DFT code", "known_error": "In our tests on over 100 crystals, our DFT code's and VASP's mean charges of an element differed by 0.01 e in the median, and by about 0.3 e at most, in perchlorates, where our DFT code's match a calculation with all the electrons."}, "notes": ["Sites are numbered by element in the order of the structure's list, and are given only where an element's atoms differ by 0.05 e or more.", "A Bader charge is not an oxidation state: in a salt it's usually smaller, and in an alloy it also counts how the atoms share the space.", "Our own script averages the atoms' charges, and gives any maximum of the density on a bond between two like atoms of a non-metal or metalloid to those atoms.", "Electrons between the atoms, as in an electride, count as an atom's unless the density has a maximum there.", "The remaining notes are on the crystal's structure and ground state.", "r²SCAN+U+rVV10 can choose the wrong magnetic order, or give one to a crystal that really has none."], "caution": "The crystal's structure or ground state is in some doubt; see the notes after the results.", "structure": {"cell": {"a": 11.942, "b": 10.868, "c": 6.383, "beta": 99.92}, "sites": [["Li", "4e", 0, 0.0948, 0.25], ["Co", "8f", 0.1948, 0.4111, 0.3078], ["Cl", "8f", 0.1171, 0.083, 0.6188], ["Cl", "8f", 0.1288, 0.248, 0.1276], ["Cl", "8f", 0.1271, 0.4183, 0.6185]], "relaxed_in": "r²SCAN+U+rVV10 (U = 2.3 eV on Co)", "starting_structure": "a calculated one from the Alexandria database"}, "values": {"mean_charges_e": {"Li": 0.91, "Co": 1.29, "Cl": -0.58}, "charges_of_unlike_sites_e": {"Cl1": -0.64, "Cl2": -0.55, "Cl3": -0.55}, "mean_basin_volumes_Å3": {"Li": 3.6, "Co": 12.1, "Cl": 29.3}}, "ground_state": {"method": "r²SCAN+U+rVV10", "program": "our DFT code", "energy_above_hull_meV_per_atom": 122, "magnetic_order": "antiferromagnetic"}, "notes_on_the_results": {"notes": ["The remaining notes are on the crystal's structure and ground state.", "The crystal's relaxation moved far from the starting structure.", "The crystal comes out as a metal with its U, which suits insulators: a U favours moments, and an order of charges or orbitals that would open a gap can be missed."]}, "run_times": {"this_property": ["Our DFT code, r²SCAN+U+rVV10 single point with Bader charges (36 atoms, 126 k-points, spin-polarised): 3.8 min on 16 vCPUs (Intel Xeon)."]}}